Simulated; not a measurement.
{"material": "amorphous Si₀.₆P₀.₄O₂.₂ on monolayer WS₂", "family": "amorphous insulators on monolayer channels", "design": {"channel": "WS2", "host": "Si", "guest": "P", "share": 0.4, "nitrogen": 0}, "what": "one periodic stack of amorphous Si₀.₆P₀.₄O₂.₂ and monolayer WS₂, with two interfaces", "formula": "W12H8O92P16S24Si24", "method": "A stack is periodic, with one perfect trigonal prismatic sheet of 12 formula units between the two faces of a film of the insulator. The film was melted and quenched alone by the learned potential PET-MAD, with every mass set to 25 u, and four hydrogens on each face, which extra anions balance (two H₂O in an oxide). Restraints kept it within 21 Å, the anions apart, and each hydrogen on an anion near its face. That potential, with D3's dispersion, laid the sheet on the film and set the stack's height. Then r²SCAN+rVV10 relaxed its atoms for up to about eight steps at Γ, and r²SCAN at one other k-point lined up the sheet and the film's middle by the potentials at their atoms. The insulator's edges are medians over 6 cells of the glass alone, which PET-MAD quenched and r²SCAN relaxed. They are from PBE0 with 1/ε∞ of exact exchange, in one snapshot of PET-MAD's zero-point and 300 K vibrations. The sheet is cut from the 2H crystal, as r²SCAN+rVV10 relaxes that. Its edges are the free sheet's in HSE06, each moved as spin–orbit coupling moves r²SCAN's. The code is our DFT code, but for the crystal, the spin–orbit shifts and the glass's ε∞, which are VASP's.", "check_against_measurements": {"summary": "This method failed its check, against 20 barriers for holes by photoemission on MoS₂ and WS₂ of one or more layers. A change of insulator was 1.31 eV off (root mean square), where 0.5 was allowed and predicting no change gives 1.28. The values were 1.0 eV off, and the worst, one each of TiO₂ and ZnO, 2.5 eV. Three changes of channel on silica were 0.95 eV off, against 0.57. Six conduction edges by internal photoemission were from 0.4 eV too low to 1.4 eV too high. These figures are from before hydrogen was tethered to the anions in the melt. The channel's gap, which the barrier for electrons subtracts, is unchecked, as are the density, the permittivity and the bonds.", "properties": {}}, "caveats": ["The barriers rest on the dipoles of the film's faces, which the potential and the assumed amount of hydrogen set, and the standard errors leave that out. The potential feels no long-range field, and nothing keeps a film unpolarised. So a stack's barriers are for the film's middle, between faces whose own can differ by 2 eV. An insulator that is grown on a sheet may meet it quite differently, and its screening of the sheet's gap isn't included.", "A stack has a gap if r²SCAN gives it over 0.3 eV at its one k-point. The others are averaged in, and the mean is unsound if they are the majority.", "By our own rule, a cell is partly crystallised if its cations' strongest Bragg peak is over half a perfect crystal's. Glassy ones have 0.15 to 0.4 of it, and some lie between.", "The hybrid's gaps of these glasses can miss those of real films by about 2 eV either way. Silica's is 9.9 eV against a measured 8.9 (Afanas'ev and Stesmans, 2000).", "The quick quench leaves defects in some films, such as molecules of water, or silicon with under four anions."], "against_photoemission": "This very pair wasn't compared. In the check's SiO₂ on monolayer WS₂, the barrier for holes is 0.97 eV above one group's measured value. In the check's SiO₂ on multilayer WS₂, the insulator's conduction edge over the channel's valence edge is 0.59 eV above one group's measured value, and the barrier for holes is 0.85 eV above one group's measured value. This design may miss by another amount.", "this_stack": {"electron_barrier_ev": 2.471, "hole_barrier_ev": 5.203, "r2scan_gap_at_one_k_point_ev": 2.474}, "mean_of_all_stacks": {"electron_barrier_ev": 2.671, "hole_barrier_ev": 4.995, "percent_with_a_gap": 56.25}, "partly_crystallised": false, "strongest_bragg_peak_of_the_cations": 0.236, "closest_pair_across_without_hydrogen": {"atoms": "S–O", "angstrom": 2.86}, "hydrogens_on_no_anion": 0, "oxygens_with_two_or_more_hydrogens": 0, "silicons_with_under_four_anions": 1, "quench_ps": 13.8, "structure_from_learned_potential": {"lattice_angstrom": [[10.97, 0.0, 0.0], [-5.485, 9.5, 0.0], [0.0, 0.0, 28.85]], "sites_fractional": [["W", 0.1627, 0.6586, 0.0549], ["S", 0.8297, 0.3257, 0.0008], ["S", 0.8288, 0.325, 0.1091], ["W", 0.3295, 0.9919, 0.0549], ["S", 0.9962, 0.6586, 0.0007], ["S", 0.9965, 0.6595, 0.1089], ["W", 0.1635, 0.159, 0.0552], ["S", 0.83, 0.8247, 0.0002], ["S", 0.8296, 0.826, 0.1085], ["W", 0.3293, 0.4921, 0.0549], ["S", 0.9978, 0.1604, 0.001], ["S", 0.9958, 0.1585, 0.109], ["W", 0.4958, 0.8249, 0.0537], ["S", 0.162, 0.4915, 0.001], ["S", 0.1633, 0.4931, 0.1092], ["W", 0.4964, 0.3255, 0.0548], ["S", 0.1633, 0.9929, 0.0008], ["S", 0.1631, 0.9924, 0.1093], ["W", 0.6627, 0.6588, 0.0546], ["S", 0.3296, 0.3255, 0.0008], ["S", 0.3306, 0.3263, 0.1091], ["W", 0.8307, 0.9919, 0.0539], ["S", 0.4958, 0.6578, 0.0003], ["S", 0.4959, 0.6601, 0.1082], ["W", 0.6629, 0.1584, 0.0546], ["S", 0.3283, 0.825, 0.0002], ["S", 0.3307, 0.8254, 0.1086], ["W", 0.8294, 0.4922, 0.055], ["S", 0.4961, 0.158, 0.001], ["S", 0.4968, 0.1592, 0.1089], ["W", 0.9967, 0.8257, 0.0547], ["S", 0.663, 0.4925, 0.0008], ["S", 0.6622, 0.4926, 0.1089], ["W", 0.9964, 0.3259, 0.0552], ["S", 0.6639, 0.9928, 0.9996], ["S", 0.6633, 0.9896, 0.1069], ["O", 0.3999, 0.316, 0.6204], ["O", 0.9239, 0.4773, 0.7643], ["Si", 0.5979, 0.9645, 0.2323], ["Si", 0.6556, 0.3838, 0.8732], ["O", 0.3456, 0.8607, 0.4661], ["Si", 0.5766, 0.4306, 0.357], ["P", 0.005, 0.7229, 0.4284], ["O", 0.7393, 0.5023, 0.2223], ["O", 0.0393, 0.2862, 0.8978], ["P", 0.4, 0.437, 0.6479], ["O", 0.0398, 0.7114, 0.6245], ["O", 0.7814, 0.0821, 0.8682], ["O", 0.7191, 0.7029, 0.2681], ["O", 0.644, 0.0852, 0.1939], ["O", 0.1161, 0.8661, 0.4513], ["P", 0.1544, 0.0263, 0.5802], ["O", 0.9406, 0.6395, 0.2804], ["Si", 0.723, 0.1165, 0.7416], ["O", 0.7125, 0.4774, 0.494], ["O", 0.031, 0.6135, 0.4577], ["Si", 0.9454, 0.1311, 0.8724], ["Si", 0.6686, 0.1247, 0.849], ["O", 0.6841, 0.4849, 0.3142], ["P", 0.945, 0.4452, 0.4598], ["O", 0.74, 0.9449, 0.3543], ["O", 0.0056, 0.2249, 0.2462], ["O", 0.3243, 0.5089, 0.4622], ["O", 0.2134, 0.675, 0.2887], ["Si", 0.6712, 0.6917, 0.6519], ["O", 0.834, 0.3824, 0.4252], ["O", 0.7798, 0.5418, 0.884], ["Si", 0.0158, 0.1946, 0.7664], ["Si", 0.7047, 0.5788, 0.4536], ["O", 0.1265, 0.1606, 0.7419], ["O", 0.2509, 0.1848, 0.361], ["O", 0.4809, 0.5257, 0.9018], ["O", 0.1919, 0.1367, 0.543], ["O", 0.7281, 0.7438, 0.8347], ["Si", 0.1805, 0.3719, 0.4454], ["O", 0.5173, 0.2639, 0.3642], ["O", 0.991, 0.7654, 0.7071], ["Si", 0.4409, 0.5246, 0.4987], ["O", 0.7212, 0.3993, 0.5769], ["O", 0.6548, 0.5171, 0.4029], ["O", 0.9927, 0.4294, 0.2943], ["O", 0.2736, 0.4145, 0.8419], ["O", 0.2422, 0.4175, 0.2104], ["O", 0.8658, 0.7103, 0.4489], ["O", 0.2642, 0.5656, 0.8949], ["O", 0.1896, 0.3781, 0.3892], ["P", 0.4548, 0.6776, 0.5899], ["O", 0.3314, 0.0214, 0.4054], ["O", 0.5536, 0.5687, 0.7751], ["O", 0.5775, 0.3803, 0.8246], ["O", 0.548, 0.5313, 0.6685], ["Si", 0.0169, 0.2971, 0.2964], ["O", 0.6816, 0.115, 0.3691], ["Si", 0.2706, 0.3386, 0.3508], ["O", 0.4664, 0.671, 0.8357], ["P", 0.0607, 0.7184, 0.5694], ["O", 0.069, 0.3612, 0.7569], ["O", 0.0434, 0.4538, 0.8323], ["O", 0.294, 0.3715, 0.6875], ["O", 0.2215, 0.1588, 0.2299], ["O", 0.6099, 0.713, 0.6036], ["O", 0.4051, 0.3007, 0.7552], ["P", 0.0692, 0.4941, 0.7784], ["O", 0.419, 0.7815, 0.6042], ["O", 0.4388, 0.4489, 0.3459], ["O", 0.2936, 0.1329, 0.6828], ["O", 0.5341, 0.3088, 0.9121], ["O", 0.7589, 0.2575, 0.7137], ["O", 0.4548, 0.8529, 0.3316], ["O", 0.0555, 0.4, 0.4621], ["Si", 0.1388, 0.4222, 0.8673], ["Si", 0.1706, 0.2638, 0.2348], ["Si", 0.2778, 0.2362, 0.7192], ["O", 0.6799, 0.4416, 0.739], ["O", 0.6086, 0.9734, 0.7136], ["O", 0.8945, 0.4203, 0.5132], ["O", 0.4712, 0.6769, 0.2759], ["O", 0.6496, 0.8489, 0.2201], ["P", 0.3856, 0.5459, 0.8716], ["Si", 0.2936, 0.2164, 0.4914], ["O", 0.391, 0.2705, 0.4402], ["P", 0.591, 0.6956, 0.2408], ["O", 0.4377, 0.6271, 0.54], ["O", 0.6657, 0.1206, 0.7926], ["O", 0.8757, 0.5147, 0.6755], ["O", 0.5962, 0.6194, 0.4763], ["Si", 0.0506, 0.5827, 0.2696], ["O", 0.968, 0.0181, 0.9009], ["O", 0.3085, 0.0623, 0.602], ["P", 0.6029, 0.7009, 0.8063], ["O", 0.1867, 0.3385, 0.3029], ["P", 0.9355, 0.6775, 0.6663], ["O", 0.7229, 0.2828, 0.8671], ["P", 0.396, 0.1707, 0.6401], ["O", 0.3102, 0.0679, 0.4896], ["P", 0.8201, 0.1009, 0.3774], ["P", 0.7992, 0.475, 0.5361], ["O", 0.8099, 0.6841, 0.6417], ["Si", 0.3805, 0.7619, 0.2844], ["O", 0.4019, 0.3704, 0.5181], ["O", 0.5126, 0.0127, 0.8668], ["Si", 0.8078, 0.4205, 0.7222], ["P", 0.5734, 0.8178, 0.7179], ["O", 0.906, 0.6408, 0.5472], ["O", 0.4283, 0.8683, 0.2401], ["O", 0.0136, 0.1623, 0.8207], ["Si", 0.774, 0.583, 0.2719], ["O", 0.6638, 0.0383, 0.2815], ["O", 0.8835, 0.1201, 0.4227], ["O", 0.6151, 0.8177, 0.772], ["O", 0.1947, 0.6273, 0.7691], ["O", 0.0561, 0.0137, 0.6164], ["O", 0.5348, 0.1952, 0.6511], ["O", 0.4355, 0.7056, 0.7041], ["O", 0.8625, 0.102, 0.7443], ["O", 0.1617, 0.2313, 0.4693], ["O", 0.3577, 0.5221, 0.6169], ["O", 0.1491, 0.663, 0.5547], ["O", 0.9263, 0.1953, 0.3383], ["O", 0.1123, 0.8773, 0.5562], ["P", 0.2869, 0.9496, 0.455], ["O", 0.6957, 0.8069, 0.6918], ["Si", 0.5567, 0.4193, 0.7738], ["Si", 0.372, 0.1821, 0.3936], ["O", 0.0107, 0.7093, 0.3786], ["O", 0.0619, 0.5757, 0.2137], ["O", 0.5368, 0.5822, 0.2058], ["Si", 0.6167, 0.9777, 0.3337], ["H", 0.6593, 0.4986, 0.2063], ["H", 0.9828, 0.5666, 0.1962], ["H", 0.343, 0.4623, 0.2044], ["H", 0.6722, 0.1779, 0.2055], ["H", 0.4843, 0.0298, 0.8966], ["H", 0.4867, 0.3619, 0.9181], ["H", 0.9061, 0.9209, 0.8926], ["H", 0.7669, 0.6164, 0.8712]]}, "structure_after_r2scan": {"lattice_angstrom": [[10.97, 0.0, 0.0], [-5.485, 9.5, 0.0], [0.0, 0.0, 28.85]], "sites_fractional": [["W", 0.0963, 0.6162, 0.0527], ["S", 0.7627, 0.2831, 0.9979], ["S", 0.7634, 0.2837, 0.1065], ["W", 0.2622, 0.949, 0.0532], ["S", 0.9301, 0.6171, 0.9985], ["S", 0.9299, 0.6163, 0.1072], ["W", 0.0962, 0.116, 0.0527], ["S", 0.7631, 0.7825, 0.9982], ["S", 0.7627, 0.7831, 0.1073], ["W", 0.2628, 0.4494, 0.052], ["S", 0.9292, 0.1156, 0.9983], ["S", 0.9294, 0.1163, 0.107], ["W", 0.4283, 0.7819, 0.0519], ["S", 0.0957, 0.4498, 0.9979], ["S", 0.0963, 0.4489, 0.1067], ["W", 0.4295, 0.2825, 0.0528], ["S", 0.0965, 0.9493, 0.9985], ["S", 0.0961, 0.9501, 0.1076], ["W", 0.5961, 0.6166, 0.0529], ["S", 0.2631, 0.2821, 0.9979], ["S", 0.263, 0.2836, 0.1066], ["W", 0.7627, 0.949, 0.0525], ["S", 0.4304, 0.6163, 0.998], ["S", 0.4282, 0.6161, 0.1066], ["W", 0.596, 0.1159, 0.0525], ["S", 0.2616, 0.783, 0.998], ["S", 0.263, 0.782, 0.1072], ["W", 0.7633, 0.45, 0.0526], ["S", 0.428, 0.1144, 0.9988], ["S", 0.43, 0.1161, 0.1073], ["W", 0.9298, 0.7834, 0.0529], ["S", 0.5967, 0.4505, 0.999], ["S", 0.5963, 0.4496, 0.1072], ["W", 0.9295, 0.2828, 0.0523], ["S", 0.5962, 0.9495, 0.9977], ["S", 0.5939, 0.9467, 0.1058], ["O", 0.4387, 0.3215, 0.6218], ["O", 0.9514, 0.4733, 0.7633], ["Si", 0.6154, 0.9829, 0.23], ["Si", 0.6786, 0.3784, 0.8743], ["O", 0.3634, 0.8873, 0.4666], ["Si", 0.586, 0.4473, 0.3574], ["P", 0.0201, 0.7413, 0.4307], ["O", 0.7514, 0.5252, 0.2226], ["O", 0.0544, 0.2654, 0.8962], ["P", 0.4294, 0.4385, 0.6484], ["O", 0.063, 0.7253, 0.6247], ["O", 0.7942, 0.0719, 0.8672], ["O", 0.7205, 0.7175, 0.2698], ["O", 0.6716, 0.101, 0.1907], ["O", 0.1274, 0.8823, 0.4558], ["P", 0.178, 0.0488, 0.5845], ["O", 0.9476, 0.6642, 0.2825], ["Si", 0.7564, 0.1232, 0.7381], ["O", 0.7251, 0.5029, 0.4961], ["O", 0.0408, 0.6297, 0.4608], ["Si", 0.9566, 0.1132, 0.8697], ["Si", 0.6973, 0.1314, 0.8462], ["O", 0.6891, 0.4986, 0.3137], ["P", 0.9533, 0.4618, 0.4635], ["O", 0.7567, 0.9715, 0.354], ["O", 0.0121, 0.2583, 0.2477], ["O", 0.3289, 0.5297, 0.4707], ["O", 0.2257, 0.7093, 0.2885], ["Si", 0.6956, 0.6988, 0.6569], ["O", 0.8424, 0.3994, 0.429], ["O", 0.7912, 0.5334, 0.892], ["Si", 0.0407, 0.19, 0.7638], ["Si", 0.7176, 0.5972, 0.4528], ["O", 0.1576, 0.1588, 0.7421], ["O", 0.2569, 0.2093, 0.3629], ["O", 0.5008, 0.5071, 0.8993], ["O", 0.2165, 0.1621, 0.5485], ["O", 0.7453, 0.7498, 0.8406], ["Si", 0.19, 0.3914, 0.4512], ["O", 0.5214, 0.2796, 0.3651], ["O", 0.0231, 0.7731, 0.7089], ["Si", 0.4579, 0.545, 0.5004], ["O", 0.7289, 0.4279, 0.5797], ["O", 0.6732, 0.5302, 0.4029], ["O", 0.0081, 0.4616, 0.2973], ["O", 0.2897, 0.3975, 0.8409], ["O", 0.2464, 0.4398, 0.2085], ["O", 0.8789, 0.729, 0.4491], ["O", 0.2805, 0.5442, 0.8957], ["O", 0.205, 0.4027, 0.3958], ["P", 0.4788, 0.6861, 0.5943], ["O", 0.3324, 0.0411, 0.407], ["O", 0.594, 0.5805, 0.7757], ["O", 0.6118, 0.3876, 0.8246], ["O", 0.5735, 0.536, 0.671], ["Si", 0.0374, 0.3322, 0.2985], ["O", 0.6968, 0.142, 0.3662], ["Si", 0.2808, 0.3667, 0.3543], ["O", 0.4786, 0.6554, 0.8357], ["P", 0.0772, 0.7411, 0.5695], ["O", 0.0975, 0.3583, 0.7559], ["O", 0.0641, 0.4412, 0.8319], ["O", 0.3188, 0.3688, 0.6865], ["O", 0.1764, 0.1549, 0.2098], ["O", 0.6343, 0.7295, 0.6102], ["O", 0.4357, 0.3133, 0.756], ["P", 0.0953, 0.4882, 0.7789], ["O", 0.4263, 0.7751, 0.6106], ["O", 0.451, 0.4721, 0.3503], ["O", 0.3375, 0.1405, 0.6849], ["O", 0.5477, 0.2773, 0.9076], ["O", 0.7879, 0.2618, 0.7091], ["O", 0.4714, 0.8828, 0.3301], ["O", 0.0612, 0.4141, 0.4675], ["Si", 0.1549, 0.4039, 0.8673], ["Si", 0.1516, 0.276, 0.2209], ["Si", 0.3094, 0.2394, 0.7199], ["O", 0.7086, 0.4434, 0.7382], ["O", 0.6312, 0.9749, 0.7155], ["O", 0.9009, 0.4386, 0.5171], ["O", 0.4761, 0.6975, 0.2761], ["O", 0.6565, 0.8593, 0.2189], ["P", 0.4018, 0.5271, 0.8713], ["Si", 0.3091, 0.2379, 0.4942], ["O", 0.3986, 0.2904, 0.4419], ["P", 0.5937, 0.7086, 0.2413], ["O", 0.4772, 0.6527, 0.5433], ["O", 0.7144, 0.1394, 0.7899], ["O", 0.906, 0.5243, 0.6754], ["O", 0.6045, 0.636, 0.4725], ["Si", 0.0611, 0.6119, 0.2712], ["O", 0.9768, 0.9933, 0.8937], ["O", 0.3297, 0.0681, 0.6023], ["P", 0.6244, 0.7027, 0.8099], ["O", 0.2019, 0.3774, 0.3083], ["P", 0.9631, 0.6871, 0.668], ["O", 0.7584, 0.2898, 0.8653], ["P", 0.4288, 0.1724, 0.6397], ["O", 0.3209, 0.0879, 0.4918], ["P", 0.8342, 0.1277, 0.3766], ["P", 0.8091, 0.4986, 0.5385], ["O", 0.8351, 0.6944, 0.6456], ["Si", 0.3927, 0.7901, 0.2832], ["O", 0.4223, 0.3919, 0.5201], ["O", 0.5339, 0.0279, 0.858], ["Si", 0.8372, 0.4235, 0.721], ["P", 0.5958, 0.8202, 0.7225], ["O", 0.9207, 0.6631, 0.5494], ["O", 0.4456, 0.895, 0.2385], ["O", 0.0225, 0.1504, 0.8174], ["Si", 0.7811, 0.6029, 0.2724], ["O", 0.6845, 0.0576, 0.2789], ["O", 0.8924, 0.1456, 0.4229], ["O", 0.6337, 0.8222, 0.7768], ["O", 0.2205, 0.6228, 0.7711], ["O", 0.0912, 0.0432, 0.6237], ["O", 0.5644, 0.1837, 0.646], ["O", 0.4596, 0.7072, 0.7077], ["O", 0.8935, 0.1043, 0.7369], ["O", 0.1734, 0.2515, 0.4753], ["O", 0.3882, 0.5214, 0.6161], ["O", 0.1692, 0.6938, 0.5515], ["O", 0.9441, 0.223, 0.3389], ["O", 0.1182, 0.8988, 0.5593], ["P", 0.2983, 0.9711, 0.4566], ["O", 0.7207, 0.8082, 0.6985], ["Si", 0.5901, 0.4277, 0.7743], ["Si", 0.3766, 0.2028, 0.3947], ["O", 0.0342, 0.7316, 0.3811], ["O", 0.0688, 0.5985, 0.2156], ["O", 0.5369, 0.591, 0.2079], ["Si", 0.635, 0.0033, 0.3314], ["H", 0.6692, 0.5155, 0.2064], ["H", 0.9902, 0.5893, 0.1978], ["H", 0.3472, 0.4811, 0.202], ["H", 0.7316, 0.1971, 0.2003], ["H", 0.4934, 0.0557, 0.8826], ["H", 0.4937, 0.3192, 0.9186], ["H", 0.9088, 0.898, 0.8849], ["H", 0.7706, 0.6075, 0.8852]]}, "definitions": "The barrier for holes is the channel's valence edge less the insulator's, and that for electrons is the insulator's conduction edge less the channel's. By our own rule, the glass's valence edge passes over one filled level for every 20 anions, which in oxides usually puts it 0.2 to 0.7 eV under the highest, and with nitrogen can put it further. Its conduction edge passes over up to as many empty levels that are spread over fewer than ten atoms.", "run_times": ["r²SCAN and HSE06 on the channel in our DFT code, 2 runs (3 to 12 atoms): 22 to 28 s each on 16 vCPUs (AMD EPYC, Intel Xeon).", "melt, quench and vibrations of the glass with PET-MAD, 6 runs (112 atoms): 1,747 to 2,928 s each on 4 vCPUs (AMD EPYC).", "r²SCAN relaxation of the glass in our DFT code, 6 runs (112 atoms): 203 to 771 s each on 16 vCPUs (AMD EPYC, Intel Xeon).", "levels of the glass in our DFT code, once with HSE06 and twice with dielectric-dependent PBE0, 6 runs (112 atoms): 220 to 717 s each on 16 vCPUs (AMD EPYC, Intel Xeon).", "melt and quench of the film with PET-MAD, 16 runs (140 atoms): 918 to 2,385 s each on 4 vCPUs (AMD EPYC, Intel Xeon).", "relaxation of the sheet on the film with PET-MAD and D3, 16 runs (176 atoms): 372 to 1,249 s each on 4 vCPUs (AMD EPYC, Intel Xeon).", "r²SCAN+rVV10 relaxation of the stack in our DFT code, 16 runs (176 atoms): 63 to 156 s each on 16 vCPUs (AMD EPYC)."]}